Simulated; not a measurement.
{"material": "amorphous Si₂₃Se₇₇", "family": "selector and phase-change alloys", "design": {"base": "Se", "second": "Si", "second_percent": 23, "third": null, "third_percent": 0, "fourth": null, "fourth_percent": 0}, "nominal_atomic_percent": {"Se": 77.0, "Si": 23.0}, "method": "One cell of this glass, which learned potentials quenched from the melt and DFT then relaxed. One cell's values scatter about the glass's. The melts were cooled under a load, which was chosen to bring six trial glasses near their measured densities. So fast a quench leaves more disorder than a real glass has, and the composition may really crystallise or unmix. VASP then calculated the cells in r²SCAN+rVV10 at one k-point, without spin. A cell counts as relaxed if no force is over 0.15 eV/Å. A learned potential proposes how the ions follow a strain or a field, and directions in which it slides are pinned. That can leave one cell's modulus a fifth too high. The moduli are Voigt's averages, an upper bound. Neighbours are counted within 0.4 Å of the sum of their covalent radii but not across four-membered rings, and their means are over the atoms. The mean bond length averages each kind of bond's median. The formation energy is from the elements' crystals and molecules, whose runs had their own cutoff and k-meshes, with no correction. The electrons' responses are plain r²SCAN's. The spectrum is of independent electrons on a finer mesh, with the empty bands raised by HSE06's shift. Tauc's line is fitted where α is 100,000 to 400,000 per cm. The index is at 1550 nm, from that spectrum alone. The index leaves out the defects' absorption, below the Tauc gap or under 0.25 eV in r²SCAN. A nearly gapless cell's index can be a fifth from the others'.", "check_against_measurements": {"summary": "Against measurements on chalcogenide films and glasses, this method's mean error, and its root-mean-square error in a change, were: density 3% low and 4% (32 cases, and 1 with no value); Young's modulus 14% low and 20% (32 cases); index 7% high and 11% (18 cases); dielectric constant κ 4% high and 24% (8 cases, and 2 with no value); Tauc gap 22% low and 29% (27 cases). Over amorphous materials of all sorts, they were 1% high and 2% for 50 bond lengths, and 1% high and 13% for 53 coordination numbers. Between like materials the Tauc gap did no better than predicting no change. There were too few cases to judge dielectric constant κ. No formation energy or thermal conductivity was compared.", "properties": {"density": {"bar": "met", "least_change_taken_as_resolved": "10%"}, "Young's modulus": {"bar": "missed, with an error in a change of 20%, against a bar of 13% and 44% for predicting no change", "least_change_taken_as_resolved": "22%"}, "refractive index": {"bar": "missed, with an error in a change of 11%, against a bar of 3.5% and 22% for predicting no change", "least_change_taken_as_resolved": "13%"}, "mean bond length": {"bar": "missed, with an error in a change of 2.7% among films, against a bar of 2% and 22% for predicting no change", "least_change_taken_as_resolved": "4%"}, "mean coordination number": {"bar": "missed, with an error in a change of 13% (15% among films), against a bar of 10% and 69% for predicting no change", "least_change_taken_as_resolved": "17%"}}, "failed": {"Tauc gap, between like materials": "an error in a change of 29%, against a bar of 9% and 24% for predicting no change"}}, "atoms_in_the_cell": {"Se": 77, "Si": 23}, "density_g_per_cm3": 3.566, "youngs_modulus_gpa": 12.558, "mean_coordination": 2.46, "mean_bond_length_angstrom": 2.306, "formation_energy_ev_per_atom": -0.264, "static_dielectric_constant": 5.838, "refractive_index": 2.209, "tauc_gap_ev": 1.798, "bulk_modulus_gpa": 9.896, "shear_modulus_gpa": 4.873, "electronic_dielectric_constant": 4.891, "hse06_gap_between_levels_at_gamma_ev": 2.297, "failures": [], "structure_from_the_learned_potential": {"cubic_cell_side_angstrom": 14.571, "positions_angstrom": {"Se": [[3.131, 4.781, 1.344], [14.402, 4.921, 5.931], [0.421, 2.728, 2.906], [1.563, 5.874, 4.794], [6.241, 2.786, 6.905], [1.807, 12.352, 0.125], [0.468, 3.176, 10.851], [1.423, 14.017, 4.794], [2.527, 8.999, 0.783], [11.316, 8.82, 12.574], [10.803, 1.326, 1.178], [7.86, 7.155, 4.205], [8.509, 7.319, 7.769], [3.54, 10.206, 11.929], [0.586, 11.586, 9.843], [11.724, 4.78, 2.716], [11.584, 10.232, 3.799], [3.976, 11.578, 3.422], [14.057, 14.525, 11.968], [12.247, 5.474, 12.961], [5.619, 11.293, 0.113], [3.612, 1.277, 2.529], [13.124, 12.66, 6.59], [1.802, 5.819, 13.21], [13.271, 3.693, 14.119], [1.526, 6.487, 10.934], [12.905, 1.512, 5.855], [10.013, 3.343, 2.057], [1.098, 9.552, 6.755], [10.625, 9.425, 5.775], [8.981, 3.609, 9.063], [6.737, 13.78, 8.1], [12.116, 6.9, 8.186], [12.189, 9.154, 7.503], [8.338, 2.01, 6.106], [10.638, 0.236, 12.551], [5.53, 1.946, 14.299], [8.763, 13.659, 11.732], [4.018, 11.437, 8.422], [6.696, 14.049, 2.604], [12.367, 11.615, 14.436], [9.266, 12.994, 5.75], [1.237, 8.975, 4.471], [2.271, 4.469, 10.037], [6.692, 10.317, 6.391], [5.362, 7.71, 1.622], [8.829, 6.739, 0.49], [13.097, 13.686, 2.826], [3.155, 9.3, 7.845], [3.512, 4.526, 5.407], [6.649, 4.272, 2.206], [5.554, 5.388, 9.279], [2.994, 13.879, 11.03], [11.835, 11.778, 10.612], [8.771, 5.081, 4.894], [1.762, 1.956, 13.944], [10.788, 14.177, 2.755], [5.742, 14.138, 4.775], [0.717, 0.584, 8.443], [8.687, 3.136, 12.902], [5.53, 5.219, 13.083], [13.32, 8.096, 1.206], [7.615, 10.436, 2.867], [11.063, 5.19, 4.994], [8.99, 10.914, 9.001], [11.627, 4.405, 10.955], [8.536, 6.533, 11.461], [5.815, 2.058, 10.658], [0.187, 9.368, 12.542], [11.225, 8.524, 2.214], [0.541, 10.904, 3.274], [2.576, 2.515, 6.074], [8.079, 8.743, 13.994], [8.864, 11.673, 13.031], [6.132, 8.781, 9.94], [11.494, 0.582, 9.085], [14.252, 5.996, 8.051]], "Si": [[0.845, 13.808, 10.276], [5.95, 11.902, 2.288], [12.069, 14.004, 10.99], [13.192, 0.119, 7.66], [7.943, 11.984, 7.324], [7.574, 14.454, 6.094], [9.36, 4.432, 11.157], [7.21, 6.473, 2.115], [1.973, 1.539, 4.097], [2.36, 10.996, 1.9], [5.165, 4.099, 0.453], [6.426, 3.171, 12.583], [2.805, 11.697, 10.337], [6.676, 9.488, 1.021], [7.264, 6.839, 9.613], [0.717, 3.787, 13.046], [11.043, 11.084, 12.641], [2.2, 2.706, 1.472], [7.552, 9.327, 8.245], [6.717, 3.439, 9.067], [13.71, 14.151, 4.954], [1.957, 10.336, 13.598], [13.002, 9.475, 13.983]]}}, "structure_relaxed_by_dft": {"cubic_cell_side_angstrom": 14.632, "positions_angstrom": {"Se": [[3.173, 4.84, 1.346], [14.52, 4.97, 5.851], [0.443, 2.794, 2.884], [1.728, 5.906, 4.863], [6.358, 2.862, 6.927], [1.754, 12.366, 0.217], [0.446, 3.178, 10.869], [1.371, 14.056, 4.655], [2.573, 9.034, 0.836], [11.381, 8.823, 12.607], [10.798, 1.365, 1.154], [7.915, 7.148, 4.249], [8.57, 7.367, 7.826], [3.513, 10.288, 12.025], [0.565, 11.632, 9.868], [11.873, 4.845, 2.681], [11.624, 10.307, 3.799], [3.979, 11.638, 3.483], [14.068, 14.574, 11.995], [12.293, 5.469, 13.104], [5.642, 11.299, 0.162], [3.628, 1.324, 2.517], [13.135, 12.712, 6.532], [1.819, 5.821, 13.2], [13.347, 3.653, 14.159], [1.447, 6.514, 10.938], [12.945, 1.509, 5.852], [10.144, 3.465, 1.986], [1.115, 9.575, 6.898], [10.728, 9.531, 5.804], [9.071, 3.67, 9.114], [6.729, 13.847, 8.065], [12.182, 6.951, 8.101], [12.348, 9.227, 7.475], [8.428, 1.994, 6.162], [10.63, 0.291, 12.549], [5.577, 2.0, 14.354], [8.799, 13.673, 11.781], [4.06, 11.446, 8.555], [6.684, 14.094, 2.567], [12.355, 11.58, 14.562], [9.179, 12.984, 5.647], [1.2, 8.974, 4.618], [2.185, 4.522, 9.991], [6.639, 10.304, 6.441], [5.426, 7.725, 1.643], [8.89, 6.75, 0.526], [13.076, 13.751, 2.784], [3.161, 9.311, 7.995], [3.577, 4.45, 5.529], [6.716, 4.283, 2.203], [5.626, 5.402, 9.362], [2.943, 13.957, 11.063], [11.836, 11.81, 10.699], [8.934, 5.108, 4.933], [1.805, 1.984, 13.992], [10.765, 14.23, 2.685], [5.723, 14.323, 4.722], [0.668, 0.555, 8.443], [8.736, 3.184, 12.974], [5.588, 5.277, 13.134], [13.322, 8.06, 1.22], [7.642, 10.496, 2.929], [11.223, 5.319, 4.964], [8.991, 11.006, 8.972], [11.699, 4.458, 11.057], [8.574, 6.556, 11.536], [5.906, 2.085, 10.708], [0.19, 9.403, 12.646], [11.254, 8.546, 2.26], [0.529, 10.885, 3.362], [2.544, 2.45, 6.084], [8.217, 8.805, 14.142], [8.919, 11.772, 13.183], [6.186, 8.807, 10.022], [11.505, 0.498, 9.081], [14.269, 5.936, 8.028]], "Si": [[0.799, 13.864, 10.297], [5.952, 11.932, 2.336], [12.074, 14.048, 11.032], [13.212, 0.092, 7.645], [7.895, 12.024, 7.285], [7.565, 14.53, 6.061], [9.429, 4.468, 11.229], [7.269, 6.493, 2.152], [1.958, 1.545, 4.062], [2.353, 11.01, 1.984], [5.213, 4.162, 0.452], [6.473, 3.219, 12.639], [2.77, 11.752, 10.418], [6.752, 9.516, 1.071], [7.326, 6.872, 9.669], [0.732, 3.79, 13.065], [11.074, 11.091, 12.729], [2.226, 2.763, 1.45], [7.57, 9.364, 8.287], [6.813, 3.467, 9.115], [13.728, 14.214, 4.904], [1.945, 10.365, 13.725], [13.038, 9.457, 14.064]]}}, "run_times": ["melt and quench on a learned NEP in LAMMPS, and an anneal on PET-MAD-S 1.6, 6 runs (100 atoms): 807 to 1,463 s each on 4 vCPUs (AMD EPYC, Intel Xeon).", "r²SCAN+rVV10 relaxation in VASP, 6 runs (100 atoms): 334 to 3,204 s each on 16 vCPUs (AMD EPYC, Intel Xeon).", "r²SCAN response to a field in VASP, 3 runs (100 atoms): 974 to 1,850 s each on 16 vCPUs (AMD EPYC, Intel Xeon).", "r²SCAN+rVV10 force constants in VASP, 3 runs (100 atoms): 465 to 1,507 s each on 16 vCPUs (AMD EPYC, Intel Xeon).", "r²SCAN+rVV10 elastic constants in VASP, 6 runs (100 atoms): 749 to 1,582 s each on 16 vCPUs (AMD EPYC, Intel Xeon).", "HSE06 levels in VASP, 4 runs (100 atoms): 187 to 1,232 s each on 16 vCPUs (AMD EPYC, Intel Xeon).", "r²SCAN optical spectrum in VASP, 4 runs (100 atoms): 651 to 843 s each on 16 vCPUs (AMD EPYC, Intel Xeon).", "r²SCAN response to a field in VASP, with no result: 358 s on 16 vCPUs (Intel Xeon)."]}